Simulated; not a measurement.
{"material": "amorphous SiO₂/largely crystalline HfO₂ with an oxide layer of 75% Sr and 25% Li", "family": "dipole layers between amorphous silica and largely crystalline hafnia", "design": {"dopant": "Sr", "codopant": "Li", "share": 25}, "added_cations_1e14_per_cm2": {"Li": 1.81, "Sr": 5.44}, "method": "Learned potentials made this structure. NEP89 quenched the two films, and PET-MAD relaxed them, and then, with every mass set to 25 u, melted the middle of the stack at 5000 K, held it at 3200 K for 4.5 ps, cooled it to 1400 K in 9 ps and then to 100 K, and relaxed it. r²SCAN at 500 eV (PAW, Γ point, dipole correction) then relaxed it for up to 12 steps, towards 0.12 eV/Å. Atoms tagged 0 stayed where the potentials put them, and those tagged 2 moved as one body. The undoped stacks' and crystalline oxides' values were calculated beforehand in the DFT code, with the same PAW files. A threshold shift is the vacuum step of a blank, which is the same stack with a layer of HfO₂, less this stack's.", "check_against_measurements": "This method missed its check: for six elements, differences between mean shifts were 0.32 V off, where 0.25 was allowed and predicting no change gives 0.44. That supports a large change's direction, and not its size. The other quantities are unchecked. No measured shift was compared for Li. Measured with Sr alone, in other stacks: the most negative of five caps of unknown dose (Kirsch et al., Applied Physics Letters, 2008), whose shifts were 0.25 to 0.6 V in size (Sivasubramani et al., VLSI Symposium 2007).", "limits": "There is no silicon channel, gate metal or fixed charge, and the layer was put at the interface by hand. The potentials have no explicit long-range electrostatics. PET-MAD's energies favour large dipoles more than r²SCAN's do, so it probably exaggerates differences between layers. The slab's free faces can set its gap. The melt's height is fixed by an assumed volume for each oxide, which the added thickness mostly repeats.", "note": "This is one small glass. Its step scatters from glass to glass by 0.6 to 1.2 V, depending on the layer, so only the mean of many is a prediction. A state's shares are as the DFT code divides it among the atoms, and another division would give other shares.", "zero_of_the_shifts": "The blank only adds HfO₂ to HfO₂, which should shift nothing, yet its vacuum step lies 0.26 ± 0.05 V from that of the stack with no layer, for an unknown cause. So the zero of these shifts is unsure by about that much, and those from the blank were mostly more negative than the measured ones.", "threshold_shift_of_all_cells_V": {"mean": -1.219, "standard_error": 0.075, "cells": 128, "mean_from_the_stack_with_no_layer": -0.954}, "r2SCAN": {"vacuum_step_hafnia_less_silica_eV": 0.131, "slab_gap_eV": 3.73, "highest_filled_state_shares": {"O": 0.95, "Si": 0.0, "Hf": 0.04, "Sr": 0.0, "Li": 0.0}, "lowest_empty_state_shares": {"O": 0.67, "Si": 0.28, "Hf": 0.01, "Sr": 0.04, "Li": 0.0}, "threshold_shift_V": -1.407, "largest_force_left_eV_per_angstrom": 0.118, "dopants": {"Li": {"effective_coordination_number": 3.42, "oxygen_bond_angstrom": 1.96, "share_of_its_oxygens_on_Si": 0.25, "share_of_its_oxygens_on_Hf": 0.88}, "Sr": {"effective_coordination_number": 5.13, "oxygen_bond_angstrom": 2.501, "share_of_its_oxygens_on_Si": 0.27, "share_of_its_oxygens_on_Hf": 0.82}}, "Si_O_Si_bridges": 45, "oxygens_on_one_Si": 6, "O_O_bonds": 0}, "structure_from_the_learned_potentials": {"cell_angstrom": [10.5, 10.5, 29.0], "elements": "O O O O O O Si O Si Si Si O O O O O Si Si Si O O O O O O Si Si Si O O O Si O O O O Si O O O O Si O O O O Si Si O O Si Si O O Si O O O O O Si Si Si Si O O O Si O O O Si O O Hf O O Hf Hf Hf O O O Hf O O O O Hf O O O Hf O O Hf O O O O Hf O Hf O O Hf O O O O O O Hf Hf Hf O Hf Hf O O O Hf Hf O Hf O O O Hf O Hf O O O O O O O O Hf Hf O O Hf Sr O Sr O Li Sr O Sr O O O Sr O Sr Li", "tags": "010001100100101110101101100111011110100001101111011100001100000110101010222211121121122122122121222111221222211122111111122211121211212121222211111111111111111", "positions_angstrom": [[2.609, 7.785, 8.364], [6.829, 4.967, 12.005], [5.663, 5.964, 8.581], [4.306, 8.141, 6.416], [8.296, 1.01, 6.252], [7.22, 7.585, 12.277], [8.594, 1.753, 11.826], [8.242, 5.737, 7.576], [5.286, 4.387, 8.515], [10.114, 4.273, 11.832], [10.488, 8.053, 6.53], [6.395, 3.799, 7.505], [3.082, 2.692, 11.807], [2.153, 3.563, 5.796], [5.44, 3.826, 10.013], [0.937, 9.646, 9.832], [2.532, 4.19, 11.48], [8.825, 5.439, 6.089], [1.333, 8.153, 9.277], [3.838, 4.085, 7.853], [4.778, 1.161, 10.234], [3.528, 5.444, 11.626], [0.274, 1.742, 6.085], [7.64, 2.629, 10.819], [7.764, 1.051, 12.991], [6.728, 1.001, 6.582], [0.624, 3.317, 6.33], [3.012, 6.721, 14.597], [7.427, 7.147, 9.896], [9.574, 0.789, 10.941], [6.477, 1.127, 8.21], [5.747, 0.181, 9.377], [1.156, 4.394, 12.351], [6.548, 9.644, 10.426], [5.558, 2.706, 12.329], [6.797, 8.0, 7.6], [0.878, 3.35, 9.394], [1.538, 8.068, 6.012], [9.853, 0.628, 8.28], [2.889, 5.972, 6.34], [6.051, 10.086, 6.159], [3.37, 7.071, 11.526], [1.16, 1.776, 9.68], [4.785, 4.361, 5.436], [4.374, 0.52, 12.746], [2.137, 4.192, 9.917], [4.387, 1.726, 11.705], [0.104, 0.542, 9.696], [9.567, 6.902, 5.792], [10.104, 3.842, 10.27], [6.446, 8.042, 10.888], [7.861, 6.086, 12.636], [9.976, 4.324, 5.76], [4.895, 9.647, 8.48], [7.15, 6.618, 8.393], [6.222, 2.207, 5.599], [3.102, 7.554, 13.064], [1.986, 7.473, 10.672], [7.487, 4.775, 5.326], [0.604, 3.731, 7.884], [3.409, 4.463, 6.319], [5.507, 8.925, 7.162], [6.265, 3.812, 5.885], [6.423, 3.602, 11.275], [4.828, 7.668, 11.001], [0.049, 7.833, 8.181], [9.446, 2.983, 12.637], [2.859, 7.511, 6.78], [9.317, 5.664, 11.986], [9.984, 9.557, 6.181], [0.438, 9.949, 15.189], [9.77, 0.587, 6.673], [8.916, 3.666, 21.659], [1.923, 8.917, 21.666], [7.166, 10.331, 22.145], [3.666, 1.271, 23.674], [0.816, 2.589, 19.543], [5.124, 9.071, 16.367], [2.062, 1.047, 19.068], [5.418, 2.418, 23.247], [8.027, 5.984, 14.209], [5.0, 9.157, 18.34], [3.671, 8.962, 23.625], [10.37, 0.564, 16.676], [6.778, 2.262, 19.443], [1.919, 6.195, 21.857], [7.169, 6.522, 23.669], [10.447, 5.007, 19.971], [7.168, 5.081, 22.143], [1.918, 3.667, 21.662], [8.778, 3.89, 18.115], [5.421, 3.664, 21.661], [3.667, 10.33, 22.148], [7.121, 10.168, 20.056], [8.918, 8.915, 21.663], [8.931, 6.153, 18.95], [0.169, 6.522, 23.671], [5.416, 0.944, 21.859], [7.168, 1.272, 23.669], [1.985, 4.322, 17.413], [1.925, 4.802, 19.24], [2.18, 6.776, 18.882], [8.917, 2.419, 23.244], [3.669, 3.713, 23.619], [5.883, 3.798, 17.486], [1.92, 7.666, 23.249], [1.918, 0.945, 21.858], [0.167, 1.273, 23.672], [3.67, 6.52, 23.67], [3.444, 10.266, 20.078], [7.768, 7.735, 19.108], [3.809, 4.773, 19.976], [0.168, 10.332, 22.147], [3.668, 5.081, 22.143], [8.919, 9.41, 19.319], [6.606, 2.442, 15.265], [7.424, 2.269, 17.265], [5.635, 3.898, 19.471], [7.158, 5.092, 19.974], [10.299, 7.764, 19.45], [6.213, 0.696, 17.387], [5.419, 7.667, 23.245], [1.918, 2.418, 23.247], [0.167, 8.963, 23.622], [5.401, 0.433, 19.213], [6.199, 7.478, 16.329], [1.773, 9.685, 18.088], [8.918, 0.942, 21.857], [1.667, 8.505, 19.667], [5.416, 8.916, 21.66], [5.91, 0.863, 14.227], [3.928, 1.98, 18.866], [5.419, 6.193, 21.854], [6.585, 9.732, 14.972], [7.166, 8.964, 23.619], [3.431, 8.082, 15.528], [7.168, 3.715, 23.621], [9.488, 6.333, 17.088], [0.165, 3.714, 23.618], [0.168, 5.082, 22.144], [8.919, 7.667, 23.248], [8.919, 6.194, 21.857], [0.305, 10.256, 20.07], [9.366, 2.846, 19.66], [0.044, 4.459, 16.007], [9.022, 1.207, 18.511], [3.709, 2.717, 16.527], [3.986, 5.472, 14.698], [6.011, 8.118, 19.703], [2.532, 9.905, 14.034], [9.373, 9.411, 17.362], [0.976, 7.823, 16.716], [1.47, 6.378, 14.913], [9.179, 2.036, 15.986], [1.569, 1.538, 17.145], [8.318, 8.125, 15.493], [4.279, 0.459, 15.391], [6.127, 5.267, 15.528], [8.384, 2.264, 14.364]]}, "structure_after_r2SCAN": {"cell_angstrom": [10.5, 10.5, 29.0], "elements": "O O O O O O Si O Si Si Si O O O O O Si Si Si O O O O O O Si Si Si O O O Si O O O O Si O O O O Si O O O O Si Si O O Si Si O O Si O O O O O Si Si Si Si O O O Si O O O Si O O Hf O O Hf Hf Hf O O O Hf O O O O Hf O O O Hf O O Hf O O O O Hf O Hf O O Hf O O O O O O Hf Hf Hf O Hf Hf O O O Hf Hf O Hf O O O Hf O Hf O O O O O O O O Hf Hf O O Hf Sr O Sr O Li Sr O Sr O O O Sr O Sr Li", "tags": "010001100100101110101101100111011110100001101111011100001100000110101010222211121121122122122121222111221222211122111111122211121211212121222211111111111111111", "positions_angstrom": [[2.609, 7.785, 8.364], [6.883, 5.014, 12.006], [5.663, 5.964, 8.581], [4.306, 8.141, 6.416], [8.296, 1.01, 6.252], [7.245, 7.631, 12.254], [8.625, 1.818, 11.826], [8.242, 5.737, 7.576], [5.286, 4.387, 8.515], [10.148, 4.337, 11.81], [10.488, 8.053, 6.53], [6.395, 3.799, 7.505], [3.124, 2.743, 11.804], [2.153, 3.563, 5.796], [5.464, 3.851, 10.015], [0.941, 9.666, 9.809], [2.568, 4.238, 11.47], [8.825, 5.439, 6.089], [1.336, 8.163, 9.283], [3.838, 4.085, 7.853], [4.792, 1.183, 10.23], [3.558, 5.494, 11.616], [0.274, 1.742, 6.085], [7.674, 2.68, 10.794], [7.792, 1.148, 12.995], [6.728, 1.001, 6.582], [0.624, 3.317, 6.33], [2.997, 6.877, 14.599], [7.434, 7.156, 9.885], [9.604, 0.836, 10.946], [6.477, 1.127, 8.21], [5.746, 0.187, 9.378], [1.19, 4.45, 12.327], [6.572, 9.66, 10.399], [5.591, 2.762, 12.32], [6.797, 8.0, 7.6], [0.908, 3.373, 9.397], [1.538, 8.068, 6.012], [9.853, 0.628, 8.28], [2.889, 5.972, 6.34], [6.051, 10.086, 6.159], [3.387, 7.12, 11.529], [1.18, 1.793, 9.661], [4.785, 4.361, 5.436], [4.431, 0.578, 12.751], [2.174, 4.213, 9.904], [4.426, 1.768, 11.705], [0.114, 0.567, 9.695], [9.567, 6.902, 5.792], [10.14, 3.894, 10.251], [6.459, 8.067, 10.876], [7.918, 6.15, 12.625], [9.976, 4.324, 5.76], [4.895, 9.647, 8.48], [7.15, 6.618, 8.393], [6.222, 2.207, 5.599], [3.134, 7.646, 13.042], [1.992, 7.493, 10.668], [7.487, 4.775, 5.326], [0.604, 3.731, 7.884], [3.409, 4.463, 6.319], [5.507, 8.925, 7.162], [6.265, 3.812, 5.885], [6.465, 3.652, 11.272], [4.844, 7.704, 10.974], [0.049, 7.833, 8.181], [9.475, 3.058, 12.604], [2.859, 7.511, 6.78], [9.361, 5.737, 11.94], [9.984, 9.557, 6.181], [0.476, 10.25, 15.112], [9.77, 0.587, 6.673], [9.039, 4.044, 21.592], [2.046, 9.296, 21.599], [7.289, 10.709, 22.077], [3.789, 1.65, 23.606], [0.928, 2.936, 19.477], [5.159, 9.247, 16.362], [2.147, 1.378, 18.982], [5.541, 2.796, 23.18], [8.11, 6.09, 14.193], [5.132, 9.444, 18.319], [3.794, 9.341, 23.557], [10.419, 0.865, 16.601], [6.858, 2.607, 19.387], [2.042, 6.574, 21.789], [7.292, 6.9, 23.601], [10.563, 5.361, 19.912], [7.29, 5.459, 22.076], [2.041, 4.046, 21.595], [8.883, 4.176, 18.066], [5.544, 4.043, 21.593], [3.79, 10.708, 22.081], [7.224, 10.528, 19.991], [9.04, 9.293, 21.595], [9.026, 6.515, 18.951], [0.292, 6.9, 23.604], [5.539, 1.322, 21.792], [7.291, 1.651, 23.602], [2.071, 4.651, 17.379], [2.035, 5.123, 19.203], [2.257, 7.103, 18.831], [9.04, 2.797, 23.177], [3.792, 4.091, 23.551], [5.987, 4.118, 17.427], [2.043, 8.045, 23.181], [2.041, 1.323, 21.791], [0.29, 1.651, 23.604], [3.793, 6.898, 23.602], [3.546, 10.613, 20.004], [7.878, 8.103, 19.075], [3.931, 5.133, 19.906], [0.291, 10.71, 22.08], [3.791, 5.459, 22.076], [9.028, 9.773, 19.269], [6.632, 2.686, 15.2], [7.492, 2.588, 17.229], [5.743, 4.264, 19.415], [7.281, 5.451, 19.903], [10.412, 8.128, 19.392], [6.298, 1.02, 17.342], [5.542, 8.046, 23.177], [2.041, 2.796, 23.179], [0.29, 9.342, 23.555], [5.492, 0.766, 19.152], [6.223, 7.656, 16.279], [1.893, 9.996, 18.007], [9.041, 1.32, 21.789], [1.8, 8.848, 19.613], [5.539, 9.294, 21.593], [5.936, 1.051, 14.274], [4.0, 2.317, 18.776], [5.542, 6.571, 21.787], [6.638, 9.938, 15.017], [7.288, 9.342, 23.552], [3.466, 8.236, 15.5], [7.291, 4.093, 23.554], [9.538, 6.65, 17.074], [0.288, 4.093, 23.551], [0.291, 5.461, 22.077], [9.042, 8.046, 23.18], [9.042, 6.572, 21.79], [0.444, 10.624, 19.992], [9.474, 3.164, 19.617], [0.052, 4.716, 16.046], [9.122, 1.514, 18.471], [3.744, 3.059, 16.445], [3.924, 5.588, 14.72], [6.16, 8.512, 19.725], [2.569, 10.07, 14.047], [9.453, 9.712, 17.297], [1.026, 8.095, 16.726], [1.44, 6.62, 14.894], [9.222, 2.339, 15.928], [1.609, 1.864, 17.062], [8.372, 8.322, 15.508], [4.31, 0.65, 15.397], [6.135, 5.475, 15.446], [8.383, 2.484, 14.33]]}, "run_times": ["melt and quench of 2 cells with the learned potential PET-MAD, 64 runs (159 atoms): 2,457 to 6,247 s each on 4 vCPUs (AMD EPYC, Intel Xeon).", "r²SCAN relaxation, 128 runs (159 atoms): 148 to 805 s each on 16 vCPUs (AMD EPYC, Intel Xeon).", "HSE06 single point, 4 runs (159 atoms): 485 to 818 s each on 16 vCPUs (AMD EPYC, Intel Xeon)."]}